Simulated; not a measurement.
{"formula": "Sc4PdAu2Zn", "space_group": "R-3m", "property": "electric field gradients and quadrupole couplings", "method": {"name": "r²SCAN", "program": "our DFT code", "known_error": "These runs use's own PAW data, which differ from the ground state's."}, "notes": ["The gradients are for atoms at rest. Vzz is the tensor's principal value of largest size. A coupling is the size of eQVzz/h, for the isotope's tabulated quadrupole moment Q (Stone, IAEA, INDC(NDS)-0833, 2021). A site's number counts its element's sites in the structure's order.", "Spin–orbit coupling is left out, which can move the gradients at and beside Au. In our tests it moved some heavy elements' by next to nothing, and Bi's in Bi₂Se₃ by over half."], "caution": "Some of these results are doubtful; see the notes after them.", "values": {"sites": {"Sc1": {"Vzz_1e21_V_per_m2": -0.24, "asymmetry": 0.0, "isotope": "45Sc", "quadrupole_coupling_size_MHz": 1.27, "highest_NQR_line_MHz": 0.271}, "Sc2": {"Vzz_1e21_V_per_m2": 0.19, "asymmetry": 0.0, "isotope": "45Sc", "quadrupole_coupling_size_MHz": 1.01, "highest_NQR_line_MHz": 0.215}, "Pd": {"Vzz_1e21_V_per_m2": 0.4, "asymmetry": 0.0, "isotope": "105Pd", "quadrupole_coupling_size_MHz": 6.33, "highest_NQR_line_MHz": 1.9}, "Au": {"Vzz_1e21_V_per_m2": 2.45, "asymmetry": 0.0, "Vzz_axis": "along c (towards a neighbouring Sc)", "isotope": "197Au", "quadrupole_coupling_size_MHz": 32.4, "highest_NQR_line_MHz": 16.2}, "Zn": {"Vzz_1e21_V_per_m2": -1.09, "asymmetry": 0.0, "isotope": "67Zn", "quadrupole_coupling_size_MHz": 3.22, "highest_NQR_line_MHz": 0.966}}}, "structure": {"cell": {"a": 4.736, "c": 23.226}, "sites": [["Sc", "6c", 0, 0, 0.1223], ["Sc", "6c", 0, 0, 0.3731], ["Pd", "3a", 0, 0, 0], ["Au", "6c", 0, 0, 0.2443], ["Zn", "3b", 0, 0, 0.5]], "relaxed_in": "r²SCAN", "starting_structure": "a calculated one from the Alexandria database"}, "ground_state": {"method": "r²SCAN", "program": "our DFT code", "energy_above_hull_meV_per_atom": 6, "magnetic_order": "none"}, "notes_on_the_results": {"notes": ["By Löwdin's projections in our DFT code, Au's d orbitals hold 9.57 electrons, and dxy + dx²−y² − (dxz + dyz)/2 − dz² is 0.00, with z along the axis of Vzz. These counts move charge from anions to cations, so they compare only between sites with like neighbours, and to about 0.03 electron. A positive imbalance makes Vzz more positive, but uneven p orbitals, which aren't counted, often outweigh it.", "The gradient at Pd is what is left of large parts that cancel. In our repeats of gradients over 0.3 × 10²¹ V/m² that passed our other checks, our DFT code's and VASP's sizes differed by over a quarter at 3 of 36 sites of Pd.", "The gradient at Au is less sure than the known error says. Those of linear gold(I) were 11 to 38% too small, and those of square-planar gold(III) up to 1.9 mm/s off, most of all where the measured one is near zero.", "At Sc1, Sc2, Pd and Zn, a coarser mesh of k-points may change the gradient by up to a quarter, or by 0.04 × 10²¹ V/m² where it is small."]}, "run_times": {"this_property": ["Our DFT code, r²SCAN single point with electric field gradients (8 atoms, 2,916 k-points): 85 s on 4 vCPUs (Intel Xeon).", "Our DFT code, r²SCAN single point with electric field gradients on a coarser k-mesh as a check (8 atoms, 1,372 k-points): 81 s on 4 vCPUs (Intel Xeon).", "Our DFT code, r²SCAN single point (8 atoms, 784 k-points): 28 s on 4 vCPUs (AMD EPYC).", "Together these used 13 vCPU-minutes."]}}